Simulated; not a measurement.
{"formula": "La5BiS4", "space_group": "I4/mmm", "property": "electric field gradients and quadrupole couplings", "method": {"name": "r²SCAN+rVV10", "program": "dft", "known_error": "In our tests on 74 crystals, 83 quadrupole couplings of various elements lay typically 10% from the measured ones, and within 25% four times in five, though small ones can be far off."}, "notes": ["The gradients are for atoms at rest. Vzz is the tensor's principal value of largest size. A coupling is the size of eQVzz/h, for the isotope's tabulated quadrupole moment Q (Stone, IAEA, INDC(NDS)-0833, 2021, and for Bi arXiv:2503.19488). A site's number counts its element's sites in the structure's order. The gradients are calculated with harder PAW data than usual, which can change the gradients at elements other than Bi by about a tenth.", "Spin–orbit coupling is left out, which can move the gradients at and beside Bi. In our tests it moved some heavy elements' by next to nothing, and Bi's in Bi₂Se₃ by over half."], "values": {"sites": {"La1": {"Vzz_1e21_V_per_m2": 14.1, "asymmetry": 0.0, "isotope": "139La", "quadrupole_coupling_size_MHz": 70.0, "highest_NQR_line_MHz": 15.0}, "La2": {"Vzz_1e21_V_per_m2": -5.41, "asymmetry": 0.0, "isotope": "139La", "quadrupole_coupling_size_MHz": 27.0, "highest_NQR_line_MHz": 5.78}, "La3": {"Vzz_1e21_V_per_m2": -5.05, "asymmetry": 0.0, "isotope": "139La", "quadrupole_coupling_size_MHz": 25.2, "highest_NQR_line_MHz": 5.39}, "Bi": {"Vzz_1e21_V_per_m2": 11.5, "asymmetry": 0.0, "Vzz_axis": "along c (towards a neighbouring La)", "isotope": "209Bi", "quadrupole_coupling_size_MHz": 117, "highest_NQR_line_MHz": 19.5}, "S1": {"Vzz_1e21_V_per_m2": -0.44, "asymmetry": 0.0, "isotope": "33S", "quadrupole_coupling_size_MHz": 0.733, "highest_NQR_line_MHz": 0.367}, "S2": {"Vzz_1e21_V_per_m2": -1.76, "asymmetry": 0.0, "isotope": "33S", "quadrupole_coupling_size_MHz": 2.96, "highest_NQR_line_MHz": 1.48}}}, "structure": {"cell": {"a": 4.285, "c": 30.105}, "sites": [["La", "2a", 0, 0, 0], ["La", "4e", 0, 0, 0.2013], ["La", "4e", 0, 0, 0.3934], ["Bi", "2b", 0, 0, 0.5], ["S", "4e", 0, 0, 0.1026], ["S", "4e", 0, 0, 0.2977]], "relaxed_in": "r²SCAN+rVV10", "starting_structure": "a guess, made by putting other elements into a known structure and scaling its cell"}, "ground_state": {"method": "r²SCAN+rVV10", "program": "dft", "energy_above_hull_meV_per_atom": 102, "magnetic_order": "none"}, "notes_on_the_results": {"notes": ["By Löwdin's projections, Bi's p orbital along the axis of Vzz holds 1.26 electrons, and the two across it 1.23 each on average. These counts move charge from anions to cations, so they compare only between sites with like neighbours, and to about 0.03 electron. In our tests an imbalance of under 0.2 electron followed the gradient poorly.", "At La1, La2, La3, S1 and S2, a coarser mesh of k-points may change the gradient by up to a quarter, or by 0.04 × 10²¹ V/m² where it is small."]}, "run_times": {"this_property": ["r²SCAN+rVV10 single point with electric field gradients, 2 runs (10 atoms, 800 eV cutoff): 23 s (675 k-points) and 57 s (1,600 k-points) on 16 vCPUs (AMD EPYC).", "r²SCAN+rVV10 single point (10 atoms, 324 k-points): 29 s on 4 vCPUs (AMD EPYC).", "Together these used 23 vCPU-minutes."]}}